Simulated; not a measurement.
{"formula": "Cs2PaOCl5", "space_group": "I4mm", "property": "band gap", "method": {"name": "HSE06, without phonons or spin–orbit coupling, but for the values that name the coupling", "program": "dft", "known_error": "In our three tests on gaps that end in an empty f level, HSE06 without spin–orbit coupling lay 0 to 1.1 eV above the measured optical gap."}, "notes": ["The change that spin–orbit coupling makes to the gap is from HSE06 made self-consistent with it.", "Coordinates of k are in the reciprocal axes of the conventional cell.", "The remaining notes are on the crystal's structure and ground state.", "Few compounds of Pa have been made, so a missing competing phase is likelier than usual."], "structure": {"cell": {"a": 7.424, "c": 10.207}, "sites": [["Cs", "4b", 0, 0.5, 0], ["Pa", "2a", 0, 0, 0.237], ["O", "2a", 0, 0, 0.0567], ["Cl", "2a", 0, 0, 0.4943], ["Cl", "8c", 0.2528, 0.2528, 0.2513]], "relaxed_in": "r²SCAN+rVV10", "starting_structure": "a calculated one from the Alexandria database"}, "values": {"band_gap_eV": 5.26, "gap_type": "direct", "valence_top_at": "Γ", "conduction_bottom_at": "Γ", "least_direct_gap_eV": 5.26, "band_gap_with_spin_orbit_eV": 4.95, "gap_type_with_spin_orbit": "indirect, but nearly direct", "least_direct_gap_with_spin_orbit_eV": 4.96}, "ground_state": {"method": "r²SCAN+rVV10", "program": "dft", "energy_above_hull_meV_per_atom": 11, "band_gap_eV": 3.64, "band_gap_with_spin_orbit_eV": 3.37, "magnetic_order": "none"}, "notes_on_the_results": {"notes": ["The valence bands are as high at a point near k = (0.18, 0.18, 1), to within 0.01 eV."]}, "run_times": {"this_property": ["HSE06 single point with band energies, 2 runs (9 atoms, 16 k-points, bands at 3 k-points): 17 to 30 s each on 16 vCPUs.", "HSE06+SOC single point with band energies (9 atoms, 16 k-points, bands at 3 k-points): 77 s on 16 vCPUs (AMD EPYC).", "Together these used 33 vCPU-minutes."]}}